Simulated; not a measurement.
{"formula": "B2O3", "space_group": "Cmc2_1", "property": "Pockels effect", "method": {"name": "r²SCAN perturbation theory for χ⁽²⁾, the Raman tensors, the Born charges and the vibrations at Γ, in a clamped cell at 0 K and at low optical frequency", "program": "The DFT code, with our own scripts for combining those by Veithen, Gonze and Ghosez's formula", "known_error": "In our tests on ten bulk crystals with gaps over 1.5 eV in r²SCAN, a main entry was typically 16% from the measured one and 0.6 to 1.3 times it, but three or four times off against films of AlN and GaN, and other entries were rougher."}, "notes": ["r is in Voigt's notation, with x, y and z along a, b and c. Symmetry gives the entries that aren't listed, and all change sign in the inverted crystal.", "Each largest value is over all polarisations of the light and directions of the field. The field's sense, which isn't given, is the one that makes r positive, and its parts' signs follow that.", "A field E changes the refractive index n by −n³rE/2.", "The remaining notes are on the crystal's structure and ground state.", "The measured crystal that matches it was made under high pressure, and may be only metastable at normal pressure.", "A real form can lie above another if it is made at high pressure or temperature. DFT can also misrank two forms, as r²SCAN puts rutile above anatase, and hcp Co above bcc.", "The gap in r²SCAN is typically 20 to 30% too narrow, by our tests."], "caution": "The crystal's structure or ground state is in some doubt; see the notes after the results.", "values": {"largest_r_pm_per_V": 0.42, "largest_n3r_pm_per_V": 2.13, "largest_n3r_over_the_permittivity_along_the_field_pm_per_V": 0.34, "of_the_largest_r": {"light_polarised": "along a", "field": "along c", "electrons_part_pm_per_V": 0.34, "ions_part_pm_per_V": 0.09, "clamped_permittivity_along_the_field": 6.25, "vibrations_that_give_most": [{"frequency_cm-1": 861, "part_pm_per_V": 0.08, "kinetic_energy": "55% on B and 45% on O"}, {"frequency_cm-1": 1195, "part_pm_per_V": -0.05, "kinetic_energy": "94% on B"}, {"frequency_cm-1": 528, "part_pm_per_V": 0.02, "kinetic_energy": "83% on O and 17% on B"}]}, "r_pm_per_V": {"r13": 0.42, "r33": -0.39, "r51": 0.35, "r23": 0.19, "r42": 0.18}, "electrons_parts_pm_per_V": {"r13": 0.34, "r33": -0.47, "r51": 0.34, "r23": 0.3, "r42": 0.29}, "ions_parts_pm_per_V": {"r13": 0.09, "r33": 0.08, "r51": 0.0, "r23": -0.11, "r42": -0.11}, "refractive_indices_for_light_polarised": {"along a": 1.716, "along b": 1.686, "along c": 1.699}}, "measured": ["Measured on B2O3 (phase not stated): refractive index 1.648 (at 589 nm, in the basal plane).", "Measured on B2O3 (phase not stated): refractive index 1.615 (at 589 nm, along c).", "Measured on B2O3 (B2O3-I (trigonal), P3121): refractive index 1.653 (single crystal, at 589 nm, in the basal plane, immersion)."], "structure": {"cell": {"a": 7.809, "b": 4.617, "c": 4.132}, "sites": [["B", "8b", 0.1651, 0.1591, 0], ["O", "4a", 0, 0.2453, 0.9325], ["O", "8b", 0.2091, 0.1304, 0.3505]], "relaxed_in": "r²SCAN", "starting_structure": "a measured one from the Crystallography Open Database"}, "ground_state": {"method": "r²SCAN", "program": "dft", "energy_above_hull_meV_per_atom": 11, "magnetic_order": "none"}, "notes_on_the_results": {"notes": ["The electrons' response keeps r²SCAN's own gap, which is about 9.4 eV on its k-mesh, though a mesh can miss the band edges. The cell is clamped, as above its acoustic resonances, so the part that a piezoelectric strain adds is left out.", "The product n³r is largest for about the same light and field as r.", "The ratio of n³r to the clamped permittivity along the field is largest for about the same light and field as r.", "The remaining notes are on the crystal's structure and ground state.", "The crystal lies 11 meV per atom above another structure of this formula, a measured one (COD 1510796) in space group P3_121."]}, "run_times": {"this_property": ["r²SCAN DFPT Raman tensors and χ⁽²⁾ with their ground state (10 atoms, 4×4×4 k-mesh, 5×5×5 k-mesh for the density and further k-points of its own for the field's response): 13 s on 16 vCPUs (AMD EPYC).", "r²SCAN DFPT Γ-point phonons, permittivity and Born charges with their ground state (10 atoms, 120 k-points, further k-points of its own for the field's response): 11 s on 16 vCPUs (AMD EPYC).", "Together these used 6.4 vCPU-minutes."]}}